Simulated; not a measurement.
{"film": "amorphous InGaZnO₄ (cooled at 3 K/ps)", "defect": "one added H", "series": "Added H atoms in amorphous InGaZnO₄ (cooled at 3 K/ps), from site to site", "method": "Plane-wave PAW DFT in our DFT code, at the one k-point (¼, ¼, ¼) and at the film's own fixed lattice. r²SCAN found the structures, with the middle of a smooth cutoff at 330 eV in the searches and then at 540 eV. HSE06, DD-PBE0 and HISS are single points at those structures, at 510 eV. DD-PBE0 has 1/ε∞ = 0.275 of exact exchange, by the film's calculated ε∞, and HISS is a double range-separated hybrid. An even number of electrons was relaxed without spin, and then tested for a lower magnetic state in r²SCAN, but in the hybrids only at saddles with a narrow gap. \"HSE06, relaxed\" is no single point, but has each structure converged again in HSE06. At each charge DFT relaxed starting structures about the site, and for a full shell that stayed there a learned potential proposed more. The lowest form at the site was taken, which needn't be the lowest in the cell. Where hops were searched, it then settled, step by step, into any lower minimum that it reaches with its electrons kept, either over less than 0.2 eV or, if that minimum is no hop away, by a way no higher than its lowest hop. Values are for the settled form unless they say otherwise. H was searched throughout one sphere, of radius 3.5 Å about an O, so its forms lie at different places. At +1 it's a hydroxyl. At −1 it was searched as H⁻ on metal, and separately as a hydroxyl beside two electrons that metals trap within 4.2 Å of the H, and a level takes the lower of those in each method unless it says otherwise. That second search mostly began by drawing two metals together as the O between them made way. It had no learned potential, hops or settling, so how fast its form arises is unknown, and charge 0 wasn't started from it. A formation energy has the Fermi level at the conduction edge, counts O from ½O₂ and H from ½H₂ at rest, and has Kumagai and Oba's correction for a charge's images. A level (q/q′) is the Fermi level at which those charges tie. Levels are counted from the same method's conduction edge in the perfect cell, with its atoms at rest, so a negative one is in the gap and a positive one in the band. That edge is at Γ, from a 2×2×2 mesh. Electrons that spread over more than a quarter of the atoms are the band's, and give no value. Atoms' shares and charges, lengths and harmonic wavenumbers are r²SCAN's. A free energy adds the ideal gas and three modes for each atom that comes or goes, and no other change in the film's vibrations or edges. To see whether the glass itself had relaxed, each full shell's form was undone, with any missing O put back in the best of up to 25 holes. A form one hop away wasn't, and may include such a gain. It's the end of one of the lowest few hops, and others may end lower. In, Ga and Zn count as bonded to O within 2.65, 2.35 and 2.5 Å, and to H within 2.45, 2.2 and 2.25. A bond to O is broken or made if it passes that by 0.15 Å on both sides. Coordinates are in Å from the O, the vacant site, the H or the middle of two H.", "film's_making": "The film is modelled by 8 cubic, periodic and stoichiometric cells of 168 atoms, with no surface and no hydrogen of their own. A learned potential cooled each from a melt, at 3 K/ps from 1,900 to 700 K, at no pressure. r²SCAN relaxed the cells to zero pressure, though a cube keeps a shear stress of about 1 GPa, and aged them: it put a vacancy (neutral, and +2) or a proton at each O, or a hydride beside each metal atom, relaxed, undid that and relaxed again, and kept any form that was over 0.04 eV lower with no O–O or metal–metal bond. A wider search can still find lower ones. A sputtered or ALD film isn't made so, and its structure may differ.", "known_errors": "At 34 sites r²SCAN's search was repeated with twice the effort and another seed. Of their 60 forms, 49 kept their energy within 0.05 eV. Seven came out lower, by up to 0.4 eV (about 30% of r²SCAN's gap), and four higher, by up to 0.75. Forms in five compositions were relaxed again in cells eight times as large, in r²SCAN at the lower cutoff and with no new search. Some bare vacancies then gave their electrons to the band, and fell by 0.4 to 1.5 eV (30% of r²SCAN's gap or more), so the small cell can hold forms that a film wouldn't. They were all three neutral ones whose filled level lay within 0.3 eV of the conduction edge, three of 13 from there to 0.7, and seven of nine at +1 within 0.6, but none of 13 deeper forms. With electrons kept at the defect, 39 levels moved by 0.05 eV (root mean square; 4% of that gap), and 81 formation energies by 0.06, but 20 others, in which more than five atoms move over 0.5 Å, by 0.18 (15%). At the same structures, 16 r²SCAN levels differed in VASP by 0.04 eV, and 40 formation energies by 0.07 (root mean squares; 3 and 5% of the gap). From each method's conduction edge, 29 levels lay on average 0.57 eV higher in r²SCAN than in the RPA with G₀W₀'s edge, and 0.40 higher in HSE06 (19 and 14% of G₀W₀'s gap). DD-PBE0's and HISS's differed from the RPA's by 2 and 5% of it (root mean squares), though their gaps are 17% wider. Those tests were made before the hydroxyl was searched at −1. With about twice the starts its energy stayed within 0.05 eV at 17 of 24 sites, fell at six, by up to 0.3 eV (about 25% of r²SCAN's gap), and rose at one, by 0.4. A site then also starts from the whole cell's other minima, which lowered about one in eight, by a median of 0.3 eV and up to 1.2. Others may be missed by as much. In cells eight times as large, 20 forms with two electrons trapped beside one H were relaxed again too. Five of the nine whose filled level lay over r²SCAN's conduction edge or within 0.3 eV of it gave them to the band, but none of 11 deeper ones. With their electrons kept, their levels moved by 0.05 eV (root mean square; 3% of r²SCAN's gap). With the hydroxyl, 13 r²SCAN levels differed in VASP by 0.02 eV (2% of the gap), and 11 lay on average 0.57 eV over the RPA's, HSE06's 0.36 over, DD-PBE0's 0.04 under and HISS's 0.06 over (19, 12, 1 and 2% of G₀W₀'s gap). The correction for images puts its whole charge at the H, which by a model of two point charges lowers its level by about 0.02 eV.", "lab_check": "We found no measured thermodynamic level or formation energy of this defect in an amorphous film, so those and their trends with composition are unchecked. r²SCAN and HSE06 make H a shallow donor in crystalline ZnO, In₂O₃ and β-Ga₂O₃, as H or muonium is observed to be, while DD-PBE0 and HISS put its (+1/−1) level 0.3 eV under β-Ga₂O₃'s conduction edge. In dense amorphous InGaZnO₄ each method makes the lowest H⁺ stabler than the lowest H⁻ up to the conduction edge, in all eight cells, and in HSE06 no neutral atom was stable at any of 58 sites, as measured carriers and muons imply. A hydroxyl beside two trapped electrons, which was searched after that check, is stabler than the cell's lowest H⁺ at the edge in one of them in DD-PBE0 and HISS, and in none in r²SCAN or HSE06. With no bar set, H⁻'s filled level there (at the 50 or so sites where it stood out from the valence band) was on average 27% shallower in HSE06 than a measured state that grows with H but may be OH's, and 3 to 6% deeper in HISS and DD-PBE0. Five of hydrogen's harmonic wavenumbers in crystalline ZnO and In₂O₃ were 5.3% from measured ones in r²SCAN (root mean square, with the stretches' anharmonicity taken out), which just misses our bar of 5%. HSE06's gap of amorphous InGaZnO₄ is 21% under measured ones, and DD-PBE0's and HISS's are 8 to 9% over.", "cell": {"atoms": "In24 Ga24 Zn24 O96", "side_Å": 12.95, "film's_density_g/cm³": 5.88}, "site": "cell 2, site 154, an O that was chosen at random, apart from its cell's others", "cell's_gap_eV": {"r²SCAN": 1.56, "HSE06": 2.73, "DD-PBE0": 3.67, "HISS": 3.66, "HSE06, relaxed": 2.78}, "calculated_static_permittivity_in_the_correction": 12.8, "charges": [{"charge": "+1", "starting_structures": "61, of which 14 went to another place or bonding", "hydrogen_is": "a hydroxyl", "hydrogen": [{"nearest_O_Å": 0.999, "next_O_Å": 1.7, "between_those_O_Å": 2.69, "nearest_O's_metals": "In at 2.16 Å (6 O), In at 2.21 Å (5 O), In at 2.28 Å (5 O)", "Bader_charge_e": 0.62}], "from_the_chosen_site_Å": 2.98, "film's_change": {"furthest_move": "Zn by 1.32 Å", "move_over_0.5_Å": "1 Zn, 1 O and 1 Ga", "bonds_broken": "1 In–O, 1 Ga–O and 1 Zn–O", "bonds_made": "2 Ga–O and 2 Zn–O"}, "atoms_within_3.5_Å_xyz": "H 0.00 0.00 0.00; O 0.34 -0.65 0.69; O -0.42 0.91 -1.37; In -1.24 -0.47 2.15; O -1.26 1.57 1.57; Zn 1.37 1.63 -1.60; Ga -0.84 -0.52 -2.48; In 2.55 -0.11 0.87; In 0.63 -2.62 -0.25; O -2.69 -1.07 0.63; O 0.07 -2.07 -2.14; O 2.55 -1.63 -0.48; O 2.05 1.78 1.61; Zn -1.63 2.44 -1.82; Ga -3.42 -0.02 -0.69", "H's_wavenumbers_cm⁻¹": [3050, 1134, 1043], "formation_energy_eV": {"r²SCAN": -0.92, "HSE06": -0.7, "DD-PBE0": -0.28, "HISS": -0.17, "HSE06, relaxed": -0.66}, "of_which_the_images'_correction_in_r²SCAN_eV": 0.08, "to_add_for_a_free_energy_eV": {"for its H, against 0.05 bar of H₂": {"100 °C": 0.44}}}, {"charge": "0", "searched_without": "any start from the hydroxyl beside trapped electrons, which with one electron may be a form too, and the lowest", "starting_structures": "2, of which 2 gave electrons to the conduction band", "no_form": "r²SCAN found none here, and the hybrids weren't tried."}, {"charge": "−1", "searched_as": "H⁻ on metal", "starting_structures": "45, of which 3 went to another place or bonding and 12 gave electrons to the conduction band", "hydrogen_is": "H on metal", "hydrogen": [{"nearest_O_Å": 2.573, "its_metals": "In at 1.82 Å (4 O)", "Bader_charge_e": -0.44}], "from_the_chosen_site_Å": 2.66, "film's_change": {"furthest_move": "O by 1.27 Å", "move_over_0.5_Å": "1 O, 1 Zn and 1 Ga", "bonds_broken": "1 In–O, 1 Ga–O and 1 Zn–O", "bonds_made": "1 In–O, 2 Ga–O and 1 Zn–O"}, "atoms_within_3.5_Å_xyz": "H 0.00 0.00 0.00; In -1.23 -1.29 -0.35; O -1.06 2.33 -0.21; Ga 0.17 -1.03 2.51; O -0.67 -2.27 1.40; O -0.98 -0.73 -2.47; O 1.62 -1.70 -1.45; O -0.18 0.82 2.73; Zn -1.01 1.65 -2.12; Ga 0.84 -0.59 -2.69; In 0.61 2.33 1.59; O -2.83 -0.36 0.58; O 1.94 -0.98 1.95; O 0.98 1.27 -2.55; Zn -2.54 1.52 0.67; O 3.02 0.94 -0.46; In 3.04 -1.12 0.11; Ga 2.01 2.21 -1.28", "H's_wavenumbers_cm⁻¹": [1430, 689, 675], "highest_filled_Kohn–Sham_level_with_over_8%_on_H,_where_near_or_over_the_valence_edge_eV": {"r²SCAN": -1.25, "HSE06": -2.1, "DD-PBE0": -3.01, "HISS": -2.89, "HSE06, relaxed": -2.11}, "formation_energy_eV": {"r²SCAN": 1.42, "HSE06": 1.28, "DD-PBE0": 0.87, "HISS": 0.99, "HSE06, relaxed": 1.26}, "of_which_the_images'_correction_in_r²SCAN_eV": 0.09, "a_lower_form_one_hop_away": {"hop": "H moves among the metals", "barrier_in_r²SCAN_eV": 0.26, "formation_energy_eV": {"r²SCAN": 1.19, "HSE06": 1.06, "DD-PBE0": 0.66, "HISS": 0.77, "HSE06, relaxed": 1.04}}, "to_add_for_a_free_energy_eV": {"for its H, against 0.05 bar of H₂": {"100 °C": 0.29}}}, {"charge": "−1", "searched_as": "a hydroxyl beside two trapped electrons", "starting_structures": "98, of which 51 gave electrons to the conduction band, 13 went to another place or bonding and 4 trapped their charge elsewhere in the film. The structure given was relaxed from a minimum of another search in this cell", "hydrogen_is": "a hydroxyl", "hydrogen": [{"nearest_O_Å": 0.994, "next_O_Å": 1.76, "between_those_O_Å": 2.74, "nearest_O's_metals": "In at 2.15 Å (6 O), In at 2.20 Å (5 O), In at 2.45 Å (4 O)", "Bader_charge_e": 0.62}], "trapped_electrons": {"of_the_highest_filled_level": "In with 4 O has 22% (and gains 0.72 e), Zn with 3 O has 16% (and gains 0.37 e)", "closest_of_those_metals": "In–Zn at 2.60 Å, against 3.31 in the perfect film"}, "from_the_chosen_site_Å": 2.92, "film's_change": {"furthest_move": "O by 2.45 Å", "move_over_0.5_Å": "4 O", "bonds_broken": "2 In–O and 1 Zn–O", "bonds_made": "3 In–O and 2 Ga–O"}, "atoms_within_3.5_Å_xyz": "H 0.00 0.00 0.00; O 0.27 -0.64 0.71; O -0.36 0.84 -1.51; O -0.03 2.52 0.66; In -1.33 -0.61 2.15; In 0.67 -2.57 -0.28; Zn 1.43 1.61 -1.60; Ga -0.76 -0.60 -2.58; In 2.62 0.00 0.94; O 2.48 -1.44 -0.55; O -2.64 -1.21 0.51; O 0.12 -2.15 -2.21; O -1.99 1.36 2.05; Ga -1.94 2.68 0.64; Ga -3.32 -0.08 -0.78; Zn -1.56 2.38 -1.98", "H's_wavenumbers_cm⁻¹": [3168, 1094, 965], "trapped_electrons'_Kohn–Sham_level_eV": {"r²SCAN": -0.57, "HSE06": -1.22, "DD-PBE0": -2.07, "HISS": -1.77, "HSE06, relaxed": -1.25}, "formation_energy_eV": {"r²SCAN": 1.25, "HSE06": 1.03, "DD-PBE0": 0.67, "HISS": 0.94, "HSE06, relaxed": 1.0}, "of_which_the_images'_correction_in_r²SCAN_eV": 0.1, "to_add_for_a_free_energy_eV": {"for its H, against 0.05 bar of H₂": {"100 °C": 0.44}}, "relaxed_at_+1,_in_r²SCAN_at_the_lower_cutoff": {"over_the_form_given_at_+1_eV": 1.13, "film's_furthest_atom_from_its_first_place_Å": 2.51}}], "level_(+1/−1)_from_the_conduction_edge_eV": {"r²SCAN": 1.08, "HSE06": 0.87, "DD-PBE0": 0.47, "HISS": 0.55, "HSE06, relaxed": 0.83}, "that_level_with_each_form_at_−1_eV": {"searched as H⁻ on metal": {"r²SCAN": 1.17, "HSE06": 0.99, "DD-PBE0": 0.58, "HISS": 0.58, "HSE06, relaxed": 0.96}, "searched as a hydroxyl beside two trapped electrons": {"r²SCAN": 1.08, "HSE06": 0.87, "DD-PBE0": 0.47, "HISS": 0.55, "HSE06, relaxed": 0.83}}, "that_level_with_the_lower_forms_one_hop_away_eV": {"r²SCAN": 1.05, "HSE06": 0.87, "DD-PBE0": 0.47, "HISS": 0.47, "HSE06, relaxed": 0.83}, "stable_charge_at_the_conduction_edge,_before_any_hop": {"r²SCAN": "+1", "HSE06": "+1", "DD-PBE0": "+1", "HISS": "+1", "HSE06, relaxed": "+1"}, "those_methods_agree_on_it": true, "notes": ["At charge +1, it settled further once its search was pooled with another in this cell.", "In the first form at −1, the film doesn't go back once the defect is undone, but in r²SCAN stays 0.49 eV over where it began.", "In the second form at −1, the film doesn't go back once the defect is undone, but in r²SCAN stays 1.17 eV over where it began."], "note_on_the_runs": "A run of rough relaxations has up to four, with the time of all and the steps of the longest.", "run_times": ["rough r²SCAN relaxations of a search, in our DFT code, 33 runs (168 to 169 atoms): 50 to 587 s each on 8 vCPUs (AMD EPYC, Intel Xeon).", "relaxations with a learned potential, and not DFT, 2 runs (169 atoms): 6 to 8 s each on one shared H100.", "rough r²SCAN relaxations of a search, in our DFT code, 29 runs (168 to 169 atoms): 93 to 2,342 s each on 4 vCPUs (AMD EPYC, AMD EPYC 9755, Intel Xeon).", "r²SCAN relaxation and single point, in our DFT code, 7 runs (168 to 169 atoms): 176 to 325 s each on 8 vCPUs (AMD EPYC, AMD EPYC 9755, Intel Xeon).", "single points in HSE06, DD-PBE0, HISS, with the search for lower states, in our DFT code, 2 runs (169 atoms): 50 to 51 s each on one H100.", "HSE06 relaxation and single point, in our DFT code, 2 runs (169 atoms): 23 to 27 s each on one H100.", "r²SCAN force constants by finite differences, in our DFT code, 3 runs (169 atoms): 232 to 579 s each on 8 vCPUs (AMD EPYC, Intel Xeon).", "single points in HSE06, DD-PBE0, HISS, with the search for lower states, in our DFT code, 2 runs (168 to 169 atoms): 37 to 40 s each on one H200.", "HSE06 relaxation and single point, in our DFT code, 2 runs (168 to 169 atoms): 25 to 30 s each on one H200.", "the molecule H₂ in each method, in our DFT code (2 atoms): 149 s on 8 vCPUs (AMD EPYC).", "single points in r²SCAN, HSE06, DD-PBE0, HISS, with the search for lower states, in our DFT code (168 atoms): 119 s on one H200.", "single points in HSE06, with the search for lower states, in our DFT code (168 atoms): 41 s on one H200."]}